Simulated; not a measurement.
{"material": "amorphous Hf₀.₇Al₀.₃O₁.₈₅ on 4H-SiC", "family": "amorphous insulators on GaN and silicon carbide", "design": {"channel": "4H-SiC", "host": "Hf", "guest": "Al", "share": 0.3, "nitrogen": 0}, "what": "one cell of amorphous Hf₀.₇Al₀.₃O₁.₈₅", "formula": "Al12Hf28O74", "method": "Quenched from the melt with the learned potential PET-MAD, which also gave the vibrations, and relaxed with its cell in r²SCAN (our DFT code). The gap with vibrations is from one snapshot, so its difference from the gap at rest is noisy. A gap is at Γ. It passes over one filled level for every 20 anions, and up to as many empty ones that are spread over fewer than ten atoms. The optical permittivity is from r²SCAN in VASP.", "check_against_measurements": {"summary": "Barriers for holes were compared with 18 photoemission values from three groups, mostly of simple oxides on GaN. A change of insulator within one group's values was 0.63 eV off, against 1.03 eV for predicting no change, but among the metal oxides alone it was hardly better than predicting no change. Barriers for electrons failed the same check (1.6 eV off, no better than no change), and oxynitrides, the interface's own dipole and the other properties are unchecked.", "properties": {"barrier for holes": {"bar": "missed, with an error in a change of 0.63 eV, where 0.5 was allowed and predicting no change gives 1.03", "least_change_taken_as_resolved": "0.65 eV"}}, "failed": {"barrier for electrons": "an error in a change of 1.63 eV, against a bar of 0.50 and 1.60 for predicting no change"}}, "known_limit": "Against 12 measured cases on GaN and SiC, ten of this method's conduction edges were within about 0.8 eV, as often high as low. MgO's was about 3 eV too low, and that of an oxide of Al and Ti 1.5 eV too high. So a change in the barrier for electrons between insulators was no better than predicting none.", "caveats": ["By our own rule, a cell is partly crystallised if its cations' strongest Bragg peak is over half a perfect crystal's. Glassy ones have 0.15 to 0.4 of it, and some lie between.", "The hybrid's gaps of these glasses can miss those of real films by about 2 eV either way. Silica's is 9.9 eV against a measured 8.9 (Afanas'ev and Stesmans, 2000), and MgO's barriers on GaN are 2.3 eV for holes and 0.1 for electrons, against a measured 1.2 and 2.8 (Supardan and colleagues, 2019)."], "quench_ps": 13.8, "partly_crystallised": false, "density_g_cm3": 7.536, "optical_permittivity_zz": 3.774, "gap_ev": {"r2scan": 4.39, "hse06": 5.488, "dielectric_dependent_pbe0": 6.4, "dielectric_dependent_pbe0_with_vibrations": 5.929}, "cations": {"Al": {"anions_around": 4.25, "median_bond_angstrom": 1.782}, "Hf": {"anions_around": 6.607, "median_bond_angstrom": 2.119}}, "largest_force_left_ev_angstrom": 0.018, "structure_from_learned_potential": {"lattice_angstrom": [[11.292, 0.0, 0.0], [0.0, 11.292, 0.0], [0.0, 0.0, 11.292]], "sites_fractional": [["O", 0.7254, 0.2926, 0.2436], ["O", 0.289, 0.9547, 0.1613], ["O", 0.1308, 0.3225, 0.6651], ["Hf", 0.3873, 0.0778, 0.0574], ["Al", 0.3795, 0.3338, 0.9016], ["O", 0.4792, 0.1033, 0.5703], ["O", 0.9744, 0.0592, 0.6953], ["Hf", 0.8954, 0.3336, 0.1922], ["Hf", 0.0101, 0.9045, 0.6037], ["O", 0.5453, 0.6604, 0.4205], ["Al", 0.3965, 0.6388, 0.4651], ["O", 0.7839, 0.5057, 0.8388], ["O", 0.9623, 0.9231, 0.9864], ["Al", 0.4658, 0.391, 0.3811], ["Hf", 0.4297, 0.5707, 0.116], ["Al", 0.6367, 0.5618, 0.33], ["Hf", 0.8643, 0.6017, 0.6992], ["O", 0.1389, 0.7721, 0.5532], ["Hf", 0.8375, 0.853, 0.3355], ["O", 0.0372, 0.2727, 0.8578], ["O", 0.3712, 0.9564, 0.7139], ["O", 0.3156, 0.7095, 0.3512], ["Hf", 0.2873, 0.3851, 0.5939], ["Hf", 0.0419, 0.0729, 0.3493], ["O", 0.9648, 0.6871, 0.046], ["O", 0.5504, 0.8501, 0.5955], ["O", 0.211, 0.1052, 0.757], ["Al", 0.6339, 0.7405, 0.5207], ["O", 0.3955, 0.2522, 0.3749], ["Hf", 0.0099, 0.39, 0.5336], ["O", 0.9625, 0.7504, 0.4093], ["O", 0.9081, 0.182, 0.311], ["O", 0.7125, 0.9983, 0.6635], ["O", 0.0381, 0.6485, 0.7371], ["O", 0.3934, 0.484, 0.4883], ["Hf", 0.8674, 0.3386, 0.8849], ["Hf", 0.8232, 0.1412, 0.6486], ["O", 0.6109, 0.4276, 0.3995], ["O", 0.2547, 0.9227, 0.3828], ["O", 0.0862, 0.6273, 0.2702], ["O", 0.1718, 0.3936, 0.4447], ["O", 0.9159, 0.9778, 0.4483], ["O", 0.2884, 0.7571, 0.7942], ["Hf", 0.1172, 0.2344, 0.0187], ["O", 0.2564, 0.61, 0.1016], ["O", 0.3912, 0.3324, 0.7404], ["O", 0.7171, 0.1693, 0.5039], ["O", 0.4127, 0.1766, 0.9012], ["O", 0.7526, 0.0829, 0.074], ["O", 0.1463, 0.607, 0.9178], ["Hf", 0.6078, 0.3473, 0.1119], ["Hf", 0.1036, 0.449, 0.8125], ["O", 0.6961, 0.8552, 0.4366], ["O", 0.228, 0.3668, 0.9266], ["Hf", 0.0818, 0.5573, 0.0947], ["O", 0.7041, 0.8979, 0.9266], ["O", 0.959, 0.2254, 0.5526], ["O", 0.1952, 0.0652, 0.9788], ["O", 0.4245, 0.6666, 0.9626], ["Al", 0.2725, 0.695, 0.9487], ["Hf", 0.3978, 0.8662, 0.2677], ["O", 0.9432, 0.401, 0.3617], ["Al", 0.1017, 0.1566, 0.6487], ["O", 0.8414, 0.7182, 0.8539], ["O", 0.6806, 0.0569, 0.3168], ["O", 0.5242, 0.9543, 0.1322], ["O", 0.9445, 0.4306, 0.7137], ["O", 0.8936, 0.5151, 0.17], ["O", 0.2863, 0.2034, 0.5773], ["O", 0.7546, 0.3917, 0.0301], ["O", 0.1281, 0.0481, 0.5252], ["O", 0.9831, 0.4736, 0.9552], ["Hf", 0.1051, 0.9522, 0.0971], ["Hf", 0.3228, 0.0869, 0.4448], ["Hf", 0.9259, 0.5803, 0.3459], ["Hf", 0.1448, 0.7758, 0.3735], ["O", 0.9353, 0.2526, 0.0432], ["O", 0.1023, 0.3752, 0.16], ["Al", 0.4323, 0.8094, 0.7006], ["Hf", 0.2458, 0.3201, 0.2696], ["O", 0.0924, 0.8781, 0.7669], ["Al", 0.2093, 0.6857, 0.671], ["O", 0.468, 0.9848, 0.379], ["Al", 0.7586, 0.1857, 0.3552], ["O", 0.1765, 0.8222, 0.9824], ["O", 0.9193, 0.5499, 0.5274], ["O", 0.7743, 0.2341, 0.7815], ["Al", 0.8122, 0.948, 0.0338], ["Hf", 0.0182, 0.7591, 0.886], ["O", 0.8738, 0.8169, 0.6594], ["Hf", 0.808, 0.5901, 0.9975], ["O", 0.0521, 0.9032, 0.2664], ["O", 0.664, 0.6773, 0.0243], ["O", 0.0687, 0.1098, 0.1625], ["O", 0.7045, 0.6735, 0.6405], ["O", 0.3807, 0.4427, 0.252], ["O", 0.8038, 0.8703, 0.1702], ["O", 0.4705, 0.4117, 0.006], ["Hf", 0.6113, 0.0105, 0.4965], ["O", 0.194, 0.1672, 0.346], ["O", 0.3969, 0.932, 0.9469], ["O", 0.2851, 0.2258, 0.1212], ["Hf", 0.2425, 0.9442, 0.8412], ["Hf", 0.5454, 0.8082, 0.9943], ["Al", 0.6342, 0.0632, 0.1665], ["O", 0.5931, 0.5116, 0.1862], ["O", 0.2205, 0.5269, 0.6839], ["O", 0.4762, 0.7352, 0.1707], ["Hf", 0.384, 0.1421, 0.7176], ["O", 0.7638, 0.6519, 0.3332], ["O", 0.5327, 0.1822, 0.1276], ["O", 0.3615, 0.7046, 0.5996], ["O", 0.5461, 0.7891, 0.8097], ["Hf", 0.7124, 0.8392, 0.7543]]}, "structure_after_r2scan": {"lattice_angstrom": [[11.454, 0.076, -0.234], [0.076, 11.121, -0.034], [-0.234, -0.034, 11.258]], "sites_fractional": [["O", 0.7253, 0.2944, 0.2446], ["O", 0.2928, 0.9534, 0.1639], ["O", 0.1297, 0.3233, 0.6632], ["Hf", 0.3865, 0.0779, 0.0609], ["Al", 0.3714, 0.3356, 0.9053], ["O", 0.4817, 0.1043, 0.5782], ["O", 0.9757, 0.0526, 0.6901], ["Hf", 0.8902, 0.3348, 0.1871], ["Hf", 0.0056, 0.8932, 0.5956], ["O", 0.5436, 0.66, 0.4197], ["Al", 0.4, 0.6332, 0.4635], ["O", 0.7824, 0.5024, 0.8385], ["O", 0.96, 0.9288, 0.9843], ["Al", 0.4683, 0.3873, 0.3867], ["Hf", 0.4263, 0.5687, 0.122], ["Al", 0.6372, 0.5597, 0.3333], ["Hf", 0.8543, 0.5936, 0.6963], ["O", 0.1421, 0.7623, 0.5524], ["Hf", 0.8238, 0.86, 0.3378], ["O", 0.0347, 0.2698, 0.8538], ["O", 0.3683, 0.9572, 0.7141], ["O", 0.3163, 0.7024, 0.3488], ["Hf", 0.2832, 0.387, 0.5954], ["Hf", 0.0434, 0.0746, 0.3494], ["O", 0.9696, 0.6907, 0.0417], ["O", 0.5488, 0.857, 0.5983], ["O", 0.2104, 0.1064, 0.7542], ["Al", 0.6269, 0.7443, 0.5231], ["O", 0.397, 0.249, 0.3771], ["Hf", 0.0074, 0.3902, 0.5296], ["O", 0.963, 0.7619, 0.4084], ["O", 0.9089, 0.1832, 0.3038], ["O", 0.7197, 0.9985, 0.6614], ["O", 0.0178, 0.6317, 0.7479], ["O", 0.396, 0.4789, 0.4952], ["Hf", 0.8677, 0.3359, 0.8833], ["Hf", 0.8272, 0.1404, 0.646], ["O", 0.6109, 0.4271, 0.4068], ["O", 0.2695, 0.9164, 0.3912], ["O", 0.0859, 0.6292, 0.2712], ["O", 0.1688, 0.3968, 0.4443], ["O", 0.9118, 0.9837, 0.4431], ["O", 0.2951, 0.7567, 0.7944], ["Hf", 0.1162, 0.2361, 0.0175], ["O", 0.2561, 0.6154, 0.104], ["O", 0.3845, 0.336, 0.7466], ["O", 0.719, 0.1729, 0.4999], ["O", 0.407, 0.1767, 0.9062], ["O", 0.7489, 0.0899, 0.0743], ["O", 0.1476, 0.6085, 0.9157], ["Hf", 0.6105, 0.3458, 0.1073], ["Hf", 0.0959, 0.4525, 0.8086], ["O", 0.6884, 0.8557, 0.4394], ["O", 0.2231, 0.3693, 0.9285], ["Hf", 0.0852, 0.5591, 0.0934], ["O", 0.7025, 0.9015, 0.9286], ["O", 0.9608, 0.2219, 0.5461], ["O", 0.193, 0.0653, 0.9778], ["O", 0.4229, 0.6658, 0.9679], ["Al", 0.2722, 0.696, 0.9494], ["Hf", 0.4009, 0.8638, 0.2721], ["O", 0.9418, 0.4049, 0.3567], ["Al", 0.0972, 0.1527, 0.6461], ["O", 0.8341, 0.7203, 0.8536], ["O", 0.692, 0.0492, 0.3141], ["O", 0.5275, 0.9529, 0.1316], ["O", 0.9348, 0.4205, 0.7068], ["O", 0.8948, 0.5213, 0.1657], ["O", 0.2875, 0.2042, 0.5764], ["O", 0.7567, 0.3902, 0.0312], ["O", 0.1245, 0.0415, 0.5229], ["O", 0.9846, 0.4732, 0.9532], ["Hf", 0.1073, 0.9534, 0.0959], ["Hf", 0.3282, 0.0866, 0.446], ["Hf", 0.9256, 0.5874, 0.3432], ["Hf", 0.1497, 0.774, 0.3724], ["O", 0.9378, 0.2534, 0.0407], ["O", 0.1047, 0.3783, 0.1603], ["Al", 0.4373, 0.8133, 0.7022], ["Hf", 0.2455, 0.321, 0.2724], ["O", 0.0956, 0.868, 0.7593], ["Al", 0.2301, 0.6882, 0.6649], ["O", 0.4739, 0.9942, 0.3739], ["Al", 0.7653, 0.1832, 0.3532], ["O", 0.1757, 0.8247, 0.9777], ["O", 0.9173, 0.5531, 0.5243], ["O", 0.7755, 0.2269, 0.7814], ["Al", 0.8138, 0.9544, 0.0335], ["Hf", 0.0139, 0.7599, 0.8801], ["O", 0.8743, 0.8131, 0.6612], ["Hf", 0.811, 0.5928, 0.9964], ["O", 0.0685, 0.9063, 0.2671], ["O", 0.6675, 0.6764, 0.0284], ["O", 0.0711, 0.1125, 0.1609], ["O", 0.6978, 0.6747, 0.6422], ["O", 0.3789, 0.4444, 0.2591], ["O", 0.8112, 0.8738, 0.1689], ["O", 0.4656, 0.412, 0.0093], ["Hf", 0.6115, 0.0167, 0.499], ["O", 0.195, 0.1667, 0.3485], ["O", 0.3932, 0.93, 0.9484], ["O", 0.2848, 0.2253, 0.1249], ["Hf", 0.2404, 0.9444, 0.8392], ["Hf", 0.5458, 0.8058, 0.9972], ["Al", 0.6355, 0.063, 0.1649], ["O", 0.5909, 0.506, 0.1897], ["O", 0.2138, 0.5318, 0.682], ["O", 0.4811, 0.7328, 0.1766], ["Hf", 0.3819, 0.1432, 0.7206], ["O", 0.7613, 0.6524, 0.3321], ["O", 0.5317, 0.1833, 0.1314], ["O", 0.3715, 0.7037, 0.5986], ["O", 0.5489, 0.7872, 0.8124], ["Hf", 0.7124, 0.839, 0.7587]]}, "run_times": ["r²SCAN and HSE06 on the channel's crystal in our DFT code (8 atoms): 8 s on 16 vCPUs (Intel Xeon).", "melt, quench and vibrations of the glass with PET-MAD, 6 runs (114 atoms): 2,317 to 2,909 s each on 4 vCPUs (AMD EPYC).", "r²SCAN relaxation of the glass in our DFT code, 6 runs (114 atoms): 196 to 564 s each on 16 vCPUs (AMD EPYC, Intel Xeon).", "levels of the glass in our DFT code, once with HSE06 and twice with dielectric-dependent PBE0, 6 runs (114 atoms): 466 to 752 s each on 16 vCPUs (AMD EPYC).", "melt and quench of the insulator on the channel with PET-MAD, 10 runs (277 atoms): 1,115 to 5,587 s each on 16 vCPUs (AMD EPYC, Intel Xeon).", "r²SCAN relaxation of the stack in our DFT code, 10 runs (373 atoms): 176 to 544 s each on 16 vCPUs (AMD EPYC, Intel Xeon)."]}